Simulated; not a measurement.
{"formula": "Li6UO6", "space_group": "R-3m", "property": "electric field gradients and quadrupole couplings", "method": {"name": "r²SCAN", "program": "dft", "known_error": "In our tests on 74 crystals, 83 quadrupole couplings of various elements lay typically 10% from the measured ones, and within 25% four times in five, though small ones can be far off."}, "notes": ["The gradients are for atoms at rest. Vzz is the tensor's principal value of largest size. A coupling is the size of eQVzz/h, for the isotope's tabulated quadrupole moment Q (Stone, IAEA, INDC(NDS)-0833, 2021). The gradients are calculated with harder PAW data than usual, which can change the gradients at elements other than U by about a tenth.", "Spin–orbit coupling is left out, which can move the gradients at and beside U. In our tests it moved some heavy elements' by next to nothing, and Bi's in Bi₂Se₃ by over half.", "The remaining notes are on the crystal's structure and ground state.", "Where empty 5f levels set the gap, that in r²SCAN can be far narrower than a hybrid functional's, and we haven't tested it against measurement.", "With spin–orbit coupling a gap in r²SCAN is usually too narrow, so it needn't be nearer the real one than the gap without."], "caution": "Some of these results are doubtful; see the notes after them.", "structure": {"cell": {"a": 8.368, "c": 7.353}, "sites": [["Li", "18f", 0.3551, 0, 0], ["U", "3a", 0, 0, 0], ["O", "18h", 0.1241, 0.8759, 0.1456]], "relaxed_in": "r²SCAN", "starting_structure": "a calculated one from the Materials Project"}, "values": {"sites": {"Li": {"Vzz_1e21_V_per_m2": 0.144, "asymmetry": 0.05, "isotope": "7Li", "quadrupole_coupling_size_MHz": 0.139, "highest_NQR_line_MHz": 0.07}, "U": {"Vzz_1e21_V_per_m2": 51.3, "asymmetry": 0.0, "Vzz_axis": "along c"}, "O": {"Vzz_1e21_V_per_m2": 1.08, "asymmetry": 0.91, "isotope": "17O", "quadrupole_coupling_size_MHz": 0.668, "highest_NQR_line_MHz": 0.179}}}, "ground_state": {"method": "r²SCAN", "program": "dft", "energy_above_hull_meV_per_atom": 0, "magnetic_order": "none"}, "notes_on_the_results": {"notes": ["Where the asymmetry is near 1, Vzz's sign and axis say little."]}, "run_times": {"this_property": ["r²SCAN single point with electric field gradients (13 atoms, 7×7×7 k-mesh, 800 eV cutoff): 33 s on 4 vCPUs (AMD EPYC)."]}}